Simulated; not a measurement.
{"fragment": "SiH2F2", "formula": "SiH2F2", "face": "tetragonal WSi₂(112)", "about": "Part of a network of reactions for the thermal atomic layer deposition of WSi2 on itself. The slab was cut from the crystal at rev-vdW-DF2's lattice (a = 3.226, c = 7.858 Å), and is 8.4 Å thick, with its lowest 57% of atoms held and Si outermost. In rev-vdW-DF2 it had the lowest surface energy of 19 endings of 9 low-index faces that aren't polar, each in its smallest cell, at chemical potentials midway between those of the film's equilibria with its two neighbouring solids. In rev-vdW-DF2's tests of this slab with Cl, CO and an adatom, a finer k-mesh than the energies' moved an energy of adsorption by up to 0.005 eV (0.3%), a wider cell (where the site was the same) by 0.04 eV (2.4%), and more held layers by 0.09 eV (5.5%), where the percentages are of those energies' mean size. Its outer atoms shift off their symmetric places, in patterns that lie within 0.02 eV a cell of one another. The film is taken to be this form of the crystal, though it may grow in another, or be amorphous.", "method": "Plane-wave PAW DFT. rev-vdW-DF2 made the structures and vibrations, from starts that learned potentials proposed, and r²SCAN+rVV10, optB88-vdW and RPBE are single points on those structures. optB88-vdW is close kin to rev-vdW-DF2, so their agreement shows little, and RPBE has no dispersion, so it binds large fragments too weakly. A star marks what is adsorbed. Each fragment is alone in its cell on a clean face, where a film that grows is crowded and rough. Energies are electronic, with no zero-point energy unless they say so. The slab is W24Si60, with its lowest 48 atoms held, in a cell of 1.24 nm² by 25 Å, with a dipole correction. Its k-mesh is 2×2 shifted for structures and 3×3 for energies, which are extrapolated from a Gaussian smearing of 0.2 eV. Each energy had a search for lower electronic states. rev-vdW-DF2's also tested for a magnet, and the other methods have spin only where it found one. Free molecules and solids were relaxed in rev-vdW-DF2 too, in cells and meshes of their own, and each method has one cutoff for them and the slab. Atoms count as bonded within 1.22 times the sum of their covalent radii plus 0.1 Å, and hollows of different stacking aren't told apart. Wavenumbers are with the slab held still, so by the reduced mass the stretch of a bond to one of its atoms is too low, by up to about half where that atom is much the lighter.", "search": "The learned potential PET-MAD relaxed 112 starts, which were made by bringing the free molecule down onto the face, so a form that lies behind a barrier isn't among them. It then tried 64 changes to the lowest. Another learned potential relaxed 144 more starts. DFT relaxed 5 of the proposed structures.", "known_errors": ["Against 9 binding energies of H, O and small molecules on Ru, Rh and Ir, derived from measurements, the mean absolute error was 0.33 eV (29% of the mean size) in rev-vdW-DF2, 0.49 (43%) in r²SCAN+rVV10, 0.33 (29%) in optB88-vdW and 0.29 (25%) in RPBE. In rev-vdW-DF2, all of them were too strong. RPBE's error is mostly that of NH₃ and two alkanes, which it binds too weakly or not at all. In rev-vdW-DF2, 7 differences between them of over 0.2 eV (0.61 on average) were 25% off, and 100% had the right sign. So rev-vdW-DF2 missed our pass mark (0.2 eV and 25%, with differences under 50% off and 85% right in sign). Trends between faces are barely tested. No measured case had a halogen, a precursor or a large ligand, or was on Mo or a compound.", "A random 75 early fragments were searched again, about three times as hard and from another seed. In rev-vdW-DF2 that found a state over 0.1 eV lower (3% of a mean formation energy) in 6 of them, by at most 0.8 eV. The larger ones among them had had about 50 to 65 starts on PET-MAD, where later ones have 112."], "adsorption_energy_eV": {"reaction": "SiH2F2(g) → SiH2F2*", "rev-vdW-DF2": -0.25, "r²SCAN+rVV10": -0.27, "optB88-vdW": -0.3, "RPBE": 0.09, "range": "0.39 eV, 171% of their mean size (0.05 eV without RPBE)", "signs": "differ, but only by RPBE's"}, "formation_energy_eV": {"reaction": "2 HF(g) + SiH4(g) → SiH2F2* + 2 H2(g)", "rev-vdW-DF2": -2.72, "r²SCAN+rVV10": -2.88, "optB88-vdW": -2.89, "RPBE": -2.13, "range": "0.76 eV, 29% of their mean size (0.17 eV without RPBE)", "signs": "agree"}, "desorption": {"about": "Whole, by detailed balance with an ideal gas, assuming that every collision sticks with no barrier, on 15 sites a nm². It may react sooner. The adsorbate's atoms vibrate harmonically on a rigid slab, with imaginary modes and those under 50 cm⁻¹ raised to that, which understates the entropy of what is loosely bound.", "°C": [200, 300, 400], "rev-vdW-DF2_zero_point_change_on_adsorbing_eV": 0.01, "free_energy_of_adsorption_at_10_Pa_eV": {"rev-vdW-DF2": [0.84, 1.05, 1.26], "r²SCAN+rVV10": [0.81, 1.03, 1.23], "optB88-vdW": [0.78, 0.99, 1.2]}, "log10_rate_constant_per_s": {"rev-vdW-DF2": [12.9, 13.2, 13.3], "r²SCAN+rVV10": [12.7, 13.0, 13.2], "optB88-vdW": [12.3, 12.7, 12.9], "range": [0.6, 0.5, 0.4]}, "unbound_at_this_structure_or_too_weakly_bound_for_a_rate_in": ["RPBE"]}, "in_rev-vdW-DF2": {"bonded": "no bond to the slab", "bonds_to_the_slab_Å": "none, and the nearest contact is 3.03 Å", "own_bonds_Å": {"F1–Si2": 1.6, "Si2–H3": 1.48, "Si2–H4": 1.48, "Si2–F5": 1.6}, "bader_charge_e": -0.05, "bader_charges_e": {"F1": -0.85, "Si2": 2.99, "H3": -0.67, "H4": -0.66, "F5": -0.86}, "work_function_eV": {"clean": 4.63, "with_it": 4.9}, "largest_move_of_a_slab_atom_Å": 0.02, "wavenumbers_cm-1": "20 24 32 45 61 77 306 679 712 817 850 919 930 2193 2213", "poses_and_their_eV_above_it_on_the_structures_mesh": [["no bond to the slab", 0.0], ["no bond to the slab", 0.02]], "structure_Å": "F1 0.00 0.00 4.51; Si2 0.39 -0.67 3.11; H3 -0.33 0.06 2.04; H4 0.10 -2.12 3.19; F5 1.97 -0.46 2.92"}, "run_times": ["a search for a fragment's poses with the learned potential PET-MAD (89 atoms): 742 s on 16 vCPUs (AMD EPYC).", "relaxations with a learned potential, and not DFT (89 atoms): 20 s on one shared H100.", "rev-vdW-DF2 relaxation of a slab, 6 runs (84 to 89 atoms): 26 to 309 s each on 16 vCPUs (AMD EPYC).", "rev-vdW-DF2 single point on a slab, with a search for lower electronic states, 3 runs (84 to 89 atoms): 16 to 289 s each on 16 vCPUs (AMD EPYC).", "r²SCAN+rVV10 single point on a slab, with a search for lower electronic states, 2 runs (84 to 89 atoms): 82 to 132 s each on 16 vCPUs (AMD EPYC).", "optB88-vdW single point on a slab, with a search for lower electronic states, 2 runs (84 to 89 atoms): 29 to 48 s each on 16 vCPUs (AMD EPYC).", "RPBE single point on a slab, with a search for lower electronic states, 2 runs (84 to 89 atoms): 19 to 43 s each on 16 vCPUs (AMD EPYC).", "rev-vdW-DF2 force constants of an adsorbate by finite differences in the DFT code (89 atoms): 1,346 s on 16 vCPUs (Intel Xeon)."]}